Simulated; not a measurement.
{"what": "The passage of one Ga atom through graphene with a trivacancy.", "series": ["Metals through graphene with a trivacancy (the metal changes)", "Ga through openings in graphene (the opening changes)"], "method": "Plane-wave PAW DFT in our DFT code, with a smooth cutoff about 390 eV, Gaussian smearing of 0.05 eV, a dipole correction and a search for lower electronic states at each minimum and top. Structures, and every value that names no other method, are from r²SCAN+rVV10 on a shifted 2×2 k-mesh, at its own lattice constant. The values of HSE06+rVV10, rev-vdW-DF2, RPBE are single points at those structures, and not their own minima or saddles. HSE06's rVV10 has our DFT code's own fitted damping. RPBE has no dispersion. Each value under energies includes the change that r²SCAN+rVV10 gave on a shifted 4×4 k-mesh. The periodic cell is neutral, with one guest, and the sheet free-standing, with no substrate, metal film or field. Energies are static, with no zero-point or thermal terms, and with collinear spin and no spin–orbit coupling.", "search": "The learned potential PET-MAD-S 1.6 proposed the structures: it dropped the atom on up to ten spots of each face (or of one, where they're alike) and put it at 16 random places in the sheet, all within 2.9 Å of the defect's middle, and relaxed 3 ways through, of which 1 had its minima relaxed in DFT. The minima and tops given here were then relaxed in r²SCAN+rVV10, with every atom free and the cell fixed, the tops by a climbing elastic band. The atom was also dropped into the widest channel in r²SCAN+rVV10 itself. The path is the lowest over all those hops, which may be joined through copies by symmetry. Hops that looked far lower than the highest weren't climbed. No path was tried on which the atom stays behind in place of one of the sheet's, so a lower route may exist.", "lab_check": "The barriers are unchecked, as we found no measured one for a metal's passage through a known opening. Against related measurements, mostly on supported sheets or bulk crystals, r²SCAN+rVV10 missed two of our marks. Taking a top under the free atom's energy plus 0.3 eV as passable, it gave 4 of 5 reported outcomes (3 of them inferred with DFT's help), but not the only one that was blocked, Au at bilayer silica. For K on graphene it gave a binding 46% (0.46 eV) stronger, and a height just over 7% lower, than those on graphite, against marks of 25% and 7%. It met our marks on 6 bond lengths in graphene's holes (1.2% off on average; 4 are EXAFS fits of N-doped carbon powders) and on adatoms' sites and magnetism (5 of 6 right, but not Co's site).", "known_errors": "The search can miss a lower path or minimum. A second one, with other random starts and twice the effort, moved 5 of 58 random cases' barriers by over 0.1 eV: one down by 0.4 eV (53%), and four up by 8 to 14%. Another learned potential led DFT to a barrier over 0.1 eV lower in 2 of 27 (by 4 to 5%), and to such a deeper minimum in 1 of 28 (by 7% of its binding). Cells about twice as large moved 10 barriers by 0.05 eV on average (1.5% of their mean, but 45% of the smallest), and their binding energies by up to 7%, though the cases that depend most on the k-mesh weren't among them. In 4 cases VASP, on the same structures, differed by up to 0.02 eV in the barrier (at most 8%) and up to 0.13 eV in the binding energy (29% of that one).", "definitions": "A minimum counts if the guest has pulled none of the sheet's atoms from its place and lies within 3.7 Å of the defect's axis, or else only where no other was found. A landing is the lowest such one that an atom dropped from that side relaxed into, which can lie within the sheet, or at which the proposed paths stopped at over 0.5 Å from the middle on that side, if the way from there has the same top. A barrier is the path's top over that landing, so it leaves out the energy to get away again afterwards. The binding energy is the free atom's and the empty sheet's, less that of the deepest minimum that counts, which needn't lie on the path. A height is over the sheet's middle plane, as that lies about the atom. The solid metal is α-Ga.", "doubts": ["Some of these results are doubtful; see the notes after them."], "empty_sheet": {"cell": "C69", "unstrained_lattice_constant_A": 2.455, "faces_are_alike": true, "widest_straight_channel_radius_to_the_nuclei_A": 1.91, "buckling_A": 0.0, "cell_moment_muB": {"r²SCAN+rVV10": 1.0, "HSE06+rVV10": 1.0, "rev-vdW-DF2": 1.0, "RPBE": 1.0}, "about_the_moments": "On the finer k-mesh r²SCAN+rVV10 gives the cell 0.5 μB, so these moments, and the splitting of any levels, come partly from the coarser one.", "work_function_of_the_upper_face_eV": 4.8, "about": "This is the lowest form that was found from starts near the plain cut. One whose atoms have hopped to other sites could be lower.", "largest_move_as_the_opening_relaxed_A": 0.47}, "free_atom_moment_muB": {"r²SCAN+rVV10": 1.0, "HSE06+rVV10": 1.0, "rev-vdW-DF2": 1.0, "RPBE": 1.0}, "outcome": "A trap lies on the path, out of which the atom has to climb about 2.0 eV in r²SCAN+rVV10, more than the barrier from above. In r²SCAN+rVV10 the opening holds the atom 4.2 eV more tightly than the perfect sheet does, so getting away costs more than passing.", "energies": {"barrier_from_above_eV": {"r²SCAN+rVV10": 0.14, "HSE06+rVV10": 0.22, "rev-vdW-DF2": 0.28, "RPBE": 0.38}, "binding_energy_eV": {"r²SCAN+rVV10": 5.19, "HSE06+rVV10": 5.39, "rev-vdW-DF2": 4.55, "RPBE": 3.73}, "top_over_the_free_atom_eV": {"r²SCAN+rVV10": -3.16, "HSE06+rVV10": -3.15, "rev-vdW-DF2": -3.04, "RPBE": -2.33}, "top_over_the_deepest_minimum_eV": {"r²SCAN+rVV10": 2.03, "HSE06+rVV10": 2.24, "rev-vdW-DF2": 1.51, "RPBE": 1.4}, "deepest_minimum_over_the_solid_metal_eV": {"r²SCAN+rVV10": -2.16}, "top_over_the_solid_metal_eV": {"r²SCAN+rVV10": -0.12}, "deepest_minimum_over_an_adatom_on_the_perfect_sheet_eV": {"r²SCAN+rVV10": -4.2, "HSE06+rVV10": -4.39, "rev-vdW-DF2": -3.53, "RPBE": -3.25}, "top_over_an_adatom_on_the_perfect_sheet_eV": {"r²SCAN+rVV10": -2.17, "HSE06+rVV10": -2.15, "rev-vdW-DF2": -2.02, "RPBE": -1.85}}, "agreement": {"barrier_from_above": "The 4 functionals span 0.24 eV (171% of r²SCAN+rVV10's value), and agree on the sign.", "binding_energy": "The 4 functionals span 1.66 eV (32% of r²SCAN+rVV10's value), and agree on the sign.", "top_over_the_free_atom": "The 4 functionals span 0.83 eV (26% of r²SCAN+rVV10's value), and agree on the sign."}, "landing_from_above": {"height_A": 1.65, "nearest_neighbours_A": {"C": [2.07]}, "guest_hirshfeld_moment_muB": 0.0, "guest_bader_charge_e": 0.59, "largest_move_of_a_sheet_atom_A": 0.26, "cell_moment_muB": {"r²SCAN+rVV10": 0.0, "HSE06+rVV10": 0.0, "rev-vdW-DF2": 0.0, "RPBE": 0.0}, "work_function_of_the_upper_face_eV": 4.95}, "deepest_minimum": {"height_A": -0.21, "nearest_neighbours_A": {"C": [1.87, 1.88, 1.91]}, "guest_hirshfeld_moment_muB": 0.04, "guest_bader_charge_e": 1.31, "sheet_bonds_opened": ["C–C from 1.81 to 2.82 Å"], "largest_move_of_a_sheet_atom_A": 0.83, "cell_moment_muB": {"r²SCAN+rVV10": 1.0, "HSE06+rVV10": 1.0, "rev-vdW-DF2": 0.89, "RPBE": 0.97}, "work_function_of_the_upper_face_eV": 4.47}, "top_of_the_path": {"height_A": 1.27, "nearest_neighbours_A": {"C": [2.02, 2.21]}, "guest_hirshfeld_moment_muB": 0.0, "guest_bader_charge_e": 0.77, "largest_move_of_a_sheet_atom_A": 0.26, "cell_moment_muB": {"r²SCAN+rVV10": 0.0, "HSE06+rVV10": 1.0, "rev-vdW-DF2": 0.0, "RPBE": 0.0}, "about_the_moments": "On the finer k-mesh r²SCAN+rVV10 gives the cell 0.56 μB, so these moments, and the splitting of any levels, come partly from the coarser one.", "work_function_of_the_upper_face_eV": 4.63, "energy_of_bending_the_sheet_alone_eV": 0.67}, "path": {"about": "From above to below, in r²SCAN+rVV10, without the finer mesh. Energies count from the landing from above, and the images' include the smearing's entropy.", "steps": [{"minimum_eV": 0.0, "height_A": 1.65, "nearest_neighbours_A": {"C": [2.07]}}, {"hop": "climbed", "top_eV": 0.14, "images_height_A": [1.65, 1.27, 0.17, -0.05, -0.21], "images_eV": [0.0, 0.14, -1.84, -1.83, -1.91], "images_cell_moment_muB": [0.0, 0.0, 1.0, 1.0, 1.0]}, {"minimum_eV": -1.91, "height_A": -0.21, "nearest_neighbours_A": {"C": [1.87, 1.88, 1.91]}}, {"hop": "climbed", "top_eV": 0.11, "images_height_A": [-0.21, 0.04, -0.11, -1.33, -1.65], "images_eV": [-1.91, -1.85, -1.81, 0.11, 0.0], "images_cell_moment_muB": [1.0, 1.0, 1.0, 1.0, 0.0]}, {"minimum_eV": 0.0, "height_A": -1.65, "nearest_neighbours_A": {"C": [2.07]}}], "crosses_this_far_from_the_axis_A": 0.8}, "structures": {"about": "Cartesian positions in Å, from r²SCAN+rVV10, of the guest and of 24 of the sheet's atoms about its way.", "cell": [[14.728, 0.0, 0.0], [-7.364, 12.755, 0.0], [0.0, 0.0, 14.0]], "empty": ["C -1.23 2.19 0.00", "C 0.00 1.60 0.00", "C -1.24 3.63 0.00", "C 2.44 -4.03 0.00", "C 1.39 -1.63 0.00", "C 2.46 -2.60 0.00", "C 2.37 -0.11 0.00", "C 3.69 -0.62 0.00", "C 1.23 2.19 0.00", "C 2.40 1.37 0.00", "C 0.00 4.33 0.00", "C 1.24 3.63 0.00", "C 3.74 -2.02 0.00", "C 4.90 0.11 0.00", "C 3.64 2.16 0.00", "C -3.69 -0.61 0.00", "C -3.74 -2.02 0.00", "C -2.46 -2.60 0.00", "C -2.38 -0.10 0.00", "C -3.65 2.17 0.00", "C -2.40 1.37 0.00", "C 0.00 -3.87 0.00", "C -1.38 -1.64 0.00", "C 0.00 -2.23 0.00"], "landing_from_above": ["Ga 0.02 0.02 1.69", "C -1.20 2.19 0.08", "C 0.00 1.50 0.24", "C -1.23 3.63 -0.01", "C 2.44 -4.03 -0.02", "C 1.38 -1.65 -0.02", "C 2.47 -2.60 0.00", "C 2.38 -0.09 0.02", "C 3.68 -0.61 0.04", "C 1.20 2.19 0.07", "C 2.39 1.39 0.03", "C 0.00 4.34 -0.02", "C 1.23 3.63 -0.02", "C 3.74 -2.01 0.03", "C 4.90 0.12 0.04", "C 3.64 2.17 0.00", "C -3.69 -0.61 0.04", "C -3.74 -2.01 0.03", "C -2.46 -2.60 0.00", "C -2.39 -0.08 0.02", "C -3.64 2.18 0.00", "C -2.39 1.40 0.03", "C 0.00 -3.88 -0.06", "C -1.38 -1.67 -0.02", "C 0.00 -2.27 -0.06"], "deepest_minimum": ["Ga 0.80 -0.20 -0.38", "C -1.13 2.18 -0.11", "C 0.11 1.58 -0.31", "C -1.20 3.63 -0.07", "C 2.41 -4.07 0.06", "C 1.10 -1.99 0.07", "C 2.37 -2.64 -0.04", "C 2.59 0.28 -0.70", "C 3.71 -0.50 -0.42", "C 1.29 2.33 -0.39", "C 2.58 1.65 -0.51", "C 0.01 4.38 -0.10", "C 1.26 3.72 -0.21", "C 3.63 -1.94 -0.22", "C 4.95 0.17 -0.25", "C 3.77 2.34 -0.27", "C -3.68 -0.64 0.14", "C -3.78 -2.04 0.18", "C -2.53 -2.69 0.21", "C -2.40 -0.08 0.11", "C -3.59 2.16 0.08", "C -2.34 1.37 0.04", "C -0.07 -4.08 0.20", "C -1.41 -1.89 0.19", "C -0.13 -2.62 0.18"], "top_of_the_path": ["Ga 0.39 -0.15 1.31", "C -1.17 2.18 0.12", "C 0.05 1.52 0.22", "C -1.22 3.62 0.04", "C 2.43 -4.05 0.04", "C 1.26 -1.81 0.14", "C 2.43 -2.62 0.10", "C 2.47 0.08 -0.10", "C 3.69 -0.58 0.00", "C 1.23 2.25 0.04", "C 2.45 1.50 -0.04", "C 0.00 4.35 0.01", "C 1.24 3.67 -0.03", "C 3.70 -1.99 0.06", "C 4.92 0.14 0.01", "C 3.69 2.24 -0.04", "C -3.69 -0.62 0.03", "C -3.75 -2.02 0.00", "C -2.49 -2.63 -0.03", "C -2.38 -0.09 0.02", "C -3.62 2.17 0.03", "C -2.37 1.38 0.06", "C -0.03 -3.94 -0.07", "C -1.40 -1.73 -0.02", "C -0.07 -2.41 -0.06"]}, "notes_on_the_results": {"doubts": ["The highest band stopped early, with forces of up to 0.05 eV/Å, though its top had settled."]}, "run_times": ["relaxation with r²SCAN+rVV10 in our DFT code (2 atoms): 4 s on 8 vCPUs (AMD EPYC).", "starting structures, relaxed by the learned potential PET-MAD-S 1.6 (69 atoms): 50 s on 4 vCPUs (AMD EPYC).", "r²SCAN+rVV10 relaxations in our DFT code, with searches for lower electronic states, 22 runs (69 to 70 atoms): 84 to 311 s each on 16 vCPUs (AMD EPYC, Intel Xeon).", "a search for resting places and paths, by the learned potential PET-MAD-S 1.6 (70 atoms): 585 s on 8 vCPUs (AMD EPYC).", "r²SCAN+rVV10 climbing elastic band in our DFT code, with a search for lower electronic states at its top, 2 runs (70 atoms): 885 to 3,067 s each on 16 vCPUs (AMD EPYC, Intel Xeon).", "single points in our DFT code, with searches for lower electronic states, by r²SCAN+rVV10, rev-vdW-DF2, RPBE, 5 runs (1 to 70 atoms): 255 to 749 s each on 16 vCPUs (AMD EPYC, Intel Xeon).", "HSE06+rVV10 single point in our DFT code, started from r²SCAN+rVV10's, with searches for lower electronic states, 3 runs (70 atoms): 23 to 77 s each on one H100.", "single points in our DFT code, with searches for lower electronic states, by r²SCAN+rVV10 (69 atoms): 97 s on 16 vCPUs (AMD EPYC).", "HSE06+rVV10 single point in our DFT code, started from r²SCAN+rVV10's, with searches for lower electronic states, 2 runs (1 to 69 atoms): 20 to 24 s each on one H200.", "r²SCAN+rVV10 relaxation of the solid metal in our DFT code (4 atoms): 41 s on 8 vCPUs (Intel Xeon)."]}